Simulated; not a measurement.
{"formula": "Y2Ge2O7", "space_group": "P-1", "property": "effective masses", "method": {"name": "r²SCAN without spin–orbit coupling or phonons, as the bare bands' conductivity masses, averaged over each edge's carriers at 300 K", "program": "The DFT code and BoltzTraP2 26.3.1", "known_error": "We have no test on bands as narrow as its holes', whose masses depend strongly on the functional, and whose real carriers often hop as small polarons, while in our tests the electrons' masses of 12 semiconductors were 8% off HSE06's."}, "notes": ["A carrier's mass is the harmonic mean over directions.", "The distance to the next band is the least at one k-point, among the states within 0.1 eV of the edge.", "A density-of-states mass gives the effective density of states at 300 K, and can lie under the conductivity mass where a band isn't parabolic.", "Values are capped at 50 mₑ. A heavier mass is only rough, and the interpolation's noise can make it far too light.", "Coordinates of k are in the reciprocal axes of the conventional cell.", "The remaining notes are on the crystal's structure and ground state.", "The gap in r²SCAN is typically 20 to 30% too narrow, by our tests."], "structure": {"cell": {"a": 6.774, "b": 6.773, "c": 12.308, "alpha": 96.08, "beta": 91.44, "gamma": 91.88}, "sites": [["Y", "2i", 0.0409, 0.3348, 0.1138], ["Y", "2i", 0.1131, 0.1095, 0.3615], ["Y", "2i", 0.3101, 0.8354, 0.1161], ["Y", "2i", 0.3871, 0.1778, 0.6344], ["Ge", "2i", 0.1284, 0.6348, 0.3775], ["Ge", "2i", 0.1664, 0.1389, 0.8856], ["Ge", "2i", 0.3849, 0.7032, 0.5964], ["Ge", "2i", 0.4908, 0.6546, 0.8283], ["O", "2i", 0.0011, 0.3336, 0.9191], ["O", "2i", 0.0053, 0.0275, 0.1873], ["O", "2i", 0.0548, 0.2068, 0.571], ["O", "2i", 0.0543, 0.4142, 0.3019], ["O", "2i", 0.2217, 0.889, 0.6289], ["O", "2i", 0.2335, 0.0889, 0.0165], ["O", "2i", 0.2954, 0.7095, 0.9131], ["O", "2i", 0.2775, 0.8039, 0.3125], ["O", "2i", 0.2859, 0.5527, 0.4802], ["O", "2i", 0.3362, 0.4977, 0.1218], ["O", "2i", 0.3715, 0.2026, 0.8153], ["O", "2i", 0.4046, 0.528, 0.6926], ["O", "2i", 0.4157, 0.1604, 0.4503], ["O", "2i", 0.3889, 0.1436, 0.2242]], "relaxed_in": "r²SCAN", "starting_structure": "a calculated one from the Materials Project"}, "values": {"electron_mass_mₑ": 0.49, "electron_masses_by_direction_mₑ": {"at 17° from [1−10]": 0.47, "across that direction": 0.5}, "electron_density_of_states_mass_mₑ": 0.48, "effective_density_of_conduction_states_at_300_K_per_cm3": 8.3e+18, "conduction_bottom_at": "Γ", "distance_to_the_next_conduction_band_eV": 1.11, "hole_mass_mₑ": 15, "hole_masses_by_direction_mₑ": {"at 4° from b": 5.6, "at 3° from a": "over 50", "at 2° from the normal to the ab plane": "over 50"}, "hole_density_of_states_mass_mₑ": 11, "effective_density_of_valence_states_at_300_K_per_cm3": 8.7e+20, "valence_top_at": "zone-boundary point k = (0, 0.5, −0.5)", "distance_to_the_next_valence_band_eV": 0.03}, "ground_state": {"method": "r²SCAN", "program": "dft", "energy_above_hull_meV_per_atom": 31, "magnetic_order": "none"}, "notes_on_the_results": {"notes": ["Holes, whose edge lies at the zone-boundary point k = (0, 0.5, −0.5): 5.59 mₑ at 4° from b, 53 at 3° from a and 460 at 2° from the normal to the ab plane, with a harmonic mean of 15.0. Their density-of-states mass, with all bands and valleys, is 10.6 mₑ. At the edge's own wavevector, the next band lies 0.19 eV lower. Among the states within 0.1 eV of the edge, that vertical distance falls to about 0.03 eV.", "The remaining notes are on the crystal's structure and ground state.", "The crystal lies 31 meV per atom above another structure of this formula, one from the Materials Project in space group Fd-3m.", "Another structure of this formula, a measured one (COD 2016209) in space group P4_32_12, lies 23 meV per atom below the crystal."]}, "run_times": {"this_property": ["r²SCAN single point with band energies, 5 runs (44 atoms, 18 k-points): from 16 s (bands at 55 k-points) to 90 s (bands at 219 k-points) on 16 vCPUs, summing to 5.1 min.", "BoltzTraP2, band interpolation and Boltzmann transport (44 atoms, 9 bands, 440 irreducible k-points): 5 s on 4 vCPUs (AMD EPYC).", "Together these used 82 vCPU-minutes."]}}